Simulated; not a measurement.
{"formula": "Mn2AsPO7", "space_group": "Cm", "property": "band gap and magnetic moments under pressure", "method": {"name": "r²SCAN+U (U = 1.7 eV on Mn), from cells of slightly less and more volume with the shape and atoms relaxed, at 0 K", "program": "dft", "known_error": "In our tests of r²SCAN on nine mostly stiff crystals without moments, the gap's dE/d ln V was on average 1.0 eV from the measured one and its dE/dP 7 meV per GPa, though a soft crystal's error per GPa can be many times that, and those tests say nothing of a magnet's slopes."}, "notes": ["The remaining notes are on the crystal's structure and ground state.", "In our tests on oxides of divalent Mn or Ni, the gap in r²SCAN with a U was mostly too narrow, by up to 1.8 eV.", "r²SCAN+U can choose the wrong magnetic order, or give one to a crystal that really has none."], "caution": "Some of these results are doubtful; see the notes after them.", "structure": {"cell": {"a": 6.672, "b": 8.681, "c": 4.696, "beta": 102.37}, "sites": [["Mn", "4b", 0, 0.1928, 0], ["As", "2a", 0.2756, 0, 0.5939], ["P", "2a", 0.7252, 0, 0.4122], ["O", "2a", 0.131, 0, 0.2576], ["O", "2a", 0.5264, 0, 0.5435], ["O", "2a", 0.8972, 0, 0.6876], ["O", "4b", 0.2263, 0.3546, 0.2288], ["O", "4b", 0.265, 0.162, 0.7825]], "relaxed_in": "r²SCAN+U (U = 1.7 eV on Mn)", "starting_structure": "a calculated one from the Open Quantum Materials Database"}, "values": {"gap_slope_with_pressure_meV_per_GPa": -3.5, "gap_slope_with_log_volume_eV": 0.37, "least_direct_gap_slope_with_log_volume_eV": -0.64, "log_moment_slope_with_log_volume": 0.03, "hydrostatic_bulk_modulus_GPa": 106}, "ground_state": {"method": "r²SCAN+U", "program": "dft", "energy_above_hull_meV_per_atom": 5, "band_gap_eV": 3.16, "magnetic_order": "antiferromagnetic"}, "notes_on_the_results": {"notes": ["With 2% less and more volume (steps of 0.02 in ln V), and the shape and atoms relaxed, in the same magnetic order, the pressure changes by +2.17 and −2.06 GPa, which is a bulk modulus of 106 GPa. Each 1% of volume changes a by 0.43%, b by 0.39% and c by 0.26%, and the angles too.", "The r²SCAN+U gap changes by −9 meV when squeezed and by +6 meV when stretched, so dE/d ln V is 0.37 eV and dE/dP is −3.5 meV per GPa.", "The least direct gap changes by +13 meV when squeezed and by −13 meV when stretched, so its dE/d ln V is −0.64 eV and its dE/dP is 6.1 meV per GPa.", "The integral of the spin density's size, which is 0.90 μB per atom, changes by −0.06% when squeezed and by +0.07% when stretched, so d ln m/d ln V is 0.03.", "A slope of under 1 eV in the volume is within the method's error, so even its sign is unsure."]}, "run_times": {"this_property": ["r²SCAN+U relaxation in a fixed cell, 9 runs (22 atoms, 144 k-points, spin-polarised): from 37 s (4 steps) to 61 s (6 steps) on 16 vCPUs (AMD EPYC), summing to 7.3 min.", "r²SCAN+U single point with band energies, 3 runs (22 atoms, 144 k-points, spin-polarised): from 28 s (bands at 58 k-points) to 30 s (bands at 50 k-points) on 16 vCPUs (AMD EPYC), summing to 86 s.", "Together these used 2.3 vCPU-hours."]}}